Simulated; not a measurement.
{"title": "Mg in place of Ga, by its depth in GaAs(001)-β2(2×4)", "sort": "surface segregation", "process": "epitaxy on GaAs from the vapour, or its doping, pretreatment or contamination", "equation": "Mg (deep) + Ga (shallow) → Mg (shallow) + Ga (deep)", "surface": "GaAs(001)-β2(2×4): two As dimers on top and one in a trench. It is clean.", "series": [{"series": "surface segregation, as the dopant changes (its sublattice: cation sites; crystal: GaAs; face: (001)-β2(2×4); cover: none)", "what_changes": "the dopant", "here": "Mg"}, {"series": "surface segregation, as the face changes (dopant: Mg; its sublattice: cation sites; crystal: GaAs; cover: none)", "what_changes": "the face", "here": "(001)-β2(2×4)"}], "method": {"slab": "The slab has 11 atomic layers, and was built at the bulk's r²SCAN+rVV10 lattice constants. Its lowest two layers are held, as is the underside's ending of H on three dangling bonds in four. The top's reconstruction and cover were chosen, and weren't tested against others. The dopant was relaxed from the lattice's sites. No other form, such as an interstitial, was searched for. For this record DFT relaxed all but the 56 held atoms of the slab's 188 (Ga₇₅MgAs₈₈H₂₄), in a periodic cell of 15.97 by 15.97 Å at 90° (2.55 nm²) that is 27.5 Å high.", "dft": "Plane-wave PAW DFT in our DFT code, with a cutoff of 510 eV (around which the plane waves fade out), the single k-point (0.25, 0.25), Gaussian smearing of 0.02 eV and a dipole correction. Structures were converged on r²SCAN+rVV10's own forces, to 0.03 eV/Å unless a doubt says otherwise, by our optimiser, in which a learned potential only chooses the next point. Each energy is then a single point with a search for lower electronic states, magnetic ones included. The values in HSE06-D3(BJ), rev-vdW-DF2 and RPBE are such single points on r²SCAN+rVV10's structures, and not those methods' own minima or saddles. RPBE has no dispersion term, so can put a state that dispersion binds, as it does a large adsorbed molecule, far too high.", "search": "Each slab was relaxed by DFT from the built lattice, with no search for rebuilt forms, so a lower form may exist.", "warnings": "The optimiser's points go through the program's interface for dynamics, which can warn of a trajectory's energy whenever the search jumps to an unrelated structure. A real change of electronic state at a given structure shows against its single point, and is then listed as a doubt."}, "known_errors": ["This sort of step missed our check against measurements. Against 6 measured segregation enthalpies on Si(001) and Ge(001), r²SCAN+rVV10 was off by 0.29 eV on average (53% of their mean size), and too low in 4. On the same structures the error was 0.30 eV (53%) in HSE06-D3(BJ), 0.26 eV (47%) in rev-vdW-DF2, 0.28 eV (51%) in RPBE. Of 9 differences over 0.3 eV between those cases, r²SCAN+rVV10 had the right sign in 8, and was off by 0.39 eV (72%) on average. The references are all one laboratory's, from growth that may not have reached equilibrium, and no compound was checked.", "On our structures, mostly of non-metals, VASP's single points repeated 133 of r²SCAN+rVV10's barriers to 0.008 eV on average (1% of their mean size), and 159 reaction energies to 0.012 eV (1%). A finer k-mesh moved such values by under 0.01 eV on average (under 1%), and by 0.17 eV at most.", "Segregation energies can depend more on the k-mesh than that average, where the dopant gives a carrier. A dopant can also give its carrier to the surface's own states, and its energy then needn't have levelled off by the deep reference's layer.", "Energies are electronic ones, extrapolated to no smearing, with no zero-point, thermal or entropy terms and no spin–orbit coupling. They hold for this slab and coverage, and the slab's size wasn't varied for this case."], "doubts": ["Some of these results are doubtful; see the notes after them."], "values": [{"quantity": "segregation energy to the second atomic layer (a fourfold site)", "definition": "The neutral slab's energy with the Mg atom there, less that with it in the sixth atomic layer, so it's negative where the shallower site is favoured. There is one Mg atom to 255 Å² of the face, so neither state is the dilute bulk's. Where a layer has several such sites, the lowest counts. A state whose carrier was spread out was also relaxed from the structure and moments of one in which it's trapped.", "eV": {"r²SCAN+rVV10": 0.05, "HSE06-D3(BJ)": 0.02, "rev-vdW-DF2": 0.08, "RPBE": 0.04}, "agreement": "The slab's 3 methods with dispersion agree on the sign, and span 0.06 eV. RPBE, without dispersion, has the same sign as r²SCAN+rVV10."}, {"quantity": "segregation energy to the second atomic layer (a threefold site)", "definition": "As for the value before, at this site.", "eV": {"r²SCAN+rVV10": -0.27, "HSE06-D3(BJ)": -0.47, "rev-vdW-DF2": -0.06, "RPBE": -0.01}, "agreement": "The slab's 3 methods with dispersion agree on the sign, and span 0.41 eV, or 152% of r²SCAN+rVV10's value."}, {"quantity": "segregation energy to the fourth atomic layer", "definition": "As for the value before, at this site.", "eV": {"r²SCAN+rVV10": -0.31, "HSE06-D3(BJ)": -0.5, "rev-vdW-DF2": -0.09, "RPBE": -0.11}, "agreement": "The slab's 3 methods with dispersion agree on the sign, and span 0.41 eV, or 132% of r²SCAN+rVV10's value. RPBE, without dispersion, has the same sign as r²SCAN+rVV10."}], "notes": ["HSE06-D3(BJ)'s values are less sure, since the program warned of the state “Mg in the sixth atomic layer” (gap may close)."], "states": {"about": "All of these are r²SCAN+rVV10's, unless a key names another method. An atom's number is its place in the cell, and a bonded neighbour is any atom within about 1.3 times the sum of the covalent radii, which at a saddle can be a mere contact. Bader's charges are left out where their basins were doubtful, and on a slab with covalent bonds between like atoms, where their signs can mislead. Löwdin's are on another scale, and are too positive by the electrons that their orbitals miss, as their mean shows. Atoms' moments are Hirshfeld's. A slab's gap and edges are those of the whole thin slab at its k-points, surface states and underside included, so they aren't the material's own. Those points omit Γ, so they can overstate even the slab's gap, and serve only to compare states. The dipole is the whole cell's, and is positive where its positive end is on top.", "each": [{"state": "Mg in the second atomic layer (a fourfold site)", "formula": "Ga₇₅MgAs₈₈H₂₄", "forms_relaxed_by_dft": 3, "bonded_neighbours_Å": {"Mg13": "As30 2.62, As3 2.65, As4 2.66, As26 2.66"}, "loewdin_charges_e": {"Mg13": 1.41, "mean of all atoms": 0.03}, "moments_muB": {"cell": 1.0, "As30": 0.12}, "gap_eV": {"r²SCAN+rVV10": 0.02, "HSE06-D3(BJ)": 0.08}, "dipole_e_Å": -1.21, "positions_Å": "As3 3.88 6.84 21.39; As4 8.22 6.84 21.37; Mg13 6.04 6.10 20.05; As26 6.06 3.93 18.52; As30 6.07 7.92 18.15"}, {"state": "Mg in the second atomic layer (a threefold site)", "formula": "Ga₇₅MgAs₈₈H₂₄", "forms_relaxed_by_dft": 2, "bonded_neighbours_Å": {"Mg14": "As27 2.53, As31 2.54, As4 2.57"}, "loewdin_charges_e": {"Mg14": 1.39, "mean of all atoms": 0.03}, "moments_muB": {"cell": 1.0, "As4": 0.59}, "gap_eV": {"r²SCAN+rVV10": 0.3, "HSE06-D3(BJ)": 0.69}, "band_edges_from_the_vacuum_eV": {"r²SCAN+rVV10": {"highest_filled": -5.22, "lowest_empty": -4.92}, "HSE06-D3(BJ)": {"highest_filled": -5.4, "lowest_empty": -4.71}}, "dipole_e_Å": -0.6, "positions_Å": "As4 7.91 7.00 21.09; Mg14 9.83 6.00 19.70; As27 10.12 3.84 18.41; As31 10.17 8.00 18.16"}, {"state": "Mg in the fourth atomic layer", "formula": "Ga₇₅MgAs₈₈H₂₄", "forms_relaxed_by_dft": 4, "bonded_neighbours_Å": {"Mg44": "As60 2.58, As56 2.59, As27 2.59, As28 2.64"}, "loewdin_charges_e": {"Mg44": 1.41, "mean of all atoms": 0.03}, "moments_muB": {"cell": 1.0, "As28": 0.59}, "gap_eV": {"r²SCAN+rVV10": 0.52, "HSE06-D3(BJ)": 0.93}, "band_edges_from_the_vacuum_eV": {"r²SCAN+rVV10": {"highest_filled": -5.31, "lowest_empty": -4.79}, "HSE06-D3(BJ)": {"highest_filled": -5.5, "lowest_empty": -4.57}}, "dipole_e_Å": -0.73, "positions_Å": "As27 9.88 4.01 18.62; As28 14.12 2.96 18.30; Mg44 11.99 3.98 17.13; As56 12.06 2.04 15.41; As60 12.10 6.04 15.59"}, {"state": "Mg in the sixth atomic layer", "formula": "Ga₇₅MgAs₈₈H₂₄", "forms_relaxed_by_dft": 6, "bonded_neighbours_Å": {"Mg75": "As59 2.54, As91 2.55, As60 2.56, As95 2.57"}, "loewdin_charges_e": {"Mg75": 1.42, "mean of all atoms": 0.03}, "moments_muB": {"cell": 1.0}, "gap_eV": {"r²SCAN+rVV10": 0.02, "HSE06-D3(BJ)": 0.06}, "dipole_e_Å": -1.18, "positions_Å": "As59 8.00 5.90 15.49; As60 12.21 5.96 15.75; Mg75 10.18 5.99 14.19; As91 10.07 4.00 12.60; As95 10.03 8.00 12.61"}]}, "notes_on_the_results": {"doubts": ["In the deep reference the dopant's carrier is spread out, while with the dopant in some shallower sites it's trapped on one other atom. Those values include that trapping, which a hybrid tends to favour.", "In at least one state a carrier lies partly on the slab's held underside, so the energies may differ from a thick crystal's."]}, "run_times": ["r²SCAN+rVV10 relaxation in our DFT code, with the learned potential PET-MAD choosing the steps, 15 runs (188 atoms): 862 to 4,822 s each on 32 vCPUs (AMD EPYC, Intel Xeon).", "r²SCAN+rVV10 single point in our DFT code, with a search for lower electronic states, 15 runs (188 atoms): 336 to 785 s each on 32 vCPUs (AMD EPYC, Intel Xeon).", "rev-vdW-DF2 single point in our DFT code, with a search for lower electronic states, 4 runs (188 atoms): 231 to 562 s each on 32 vCPUs (AMD EPYC).", "RPBE single point in our DFT code, with a search for lower electronic states, 4 runs (188 atoms): 222 to 2,074 s each on 32 vCPUs (AMD EPYC, Intel Xeon).", "HSE06-D3(BJ) single point in our DFT code, with a search for lower electronic states, 4 runs (188 atoms): 58 to 80 s each on one H100."]}